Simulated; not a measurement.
{"formula": "Ca2ZnBi2", "space_group": "Ibam", "property": "optical response and colour of a metal", "method": {"name": "r²SCAN+rVV10", "program": "dft", "known_error": "In our tests on 21 metals, its reflectance near 633 nm missed the measured one by 4 percentage points in the median, but by 19 to 28 in copper, TiN and AuAl₂, and in an earlier test by 38 in VN."}, "notes": ["The spectrum is that of independent particles, without local fields or spin–orbit coupling. The free electrons' damping isn't calculated, but taken as 0.1 eV. The transitions between bands are smeared by 0.1 eV, and their lifetimes, which would smooth peaks and dips, are left out.", "A reflectance is a flat surface's at normal incidence, and the colour is that of its mirror reflection in daylight. They and ε are means over polarisations. The film is free-standing and has that mean ε, and the sunlight is AM1.5G. The sphere is far smaller than the wavelength, and a value for a range is a mean over photon energy."], "caution": "Some of these results are doubtful; see the notes after them.", "values": {"unscreened_plasma_energy_of_free_electrons_eV": null, "polarisation_of_plasmon_and_onset": "none, as they are those of the mean ε", "lowest_plasmon_eV": null, "interband_onset_eV": null, "reflectance_percent": {"450 nm": 47, "550 nm": 45, "633 nm": 45, "650 nm": 45}, "permittivity_at_633_nm": {"ε1": 19, "ε2": 13}, "interband_ε2": {"0.5 eV": 2.3, "0.75 eV": 1.3, "1 eV": 1.3, "1.25 eV": 1.7, "1.5 eV": 4.3, "2 eV": 14, "3 eV": 18, "5 eV": 7.9}, "colour_CIELAB": {"L*": 73, "a*": 0, "b*": -2, "C*": 2}, "sunlight_absorbed_by_an_opaque_piece_percent": 59, "daylight_through_a_10_nm_film_percent": 25, "width_of_hyperbolic_range_eV": 0.0, "absorption_of_a_small_sphere_in_water_um2_per_um3": {"400 to 700 nm": 8.4, "700 to 1350 nm": 1.0}, "mean_interband_ε2_from_800_to_2500_nm": 1.9}, "structure": {"cell": {"a": 6.747, "b": 13.212, "c": 6.609}, "sites": [["Ca", "8j", 0.2071, 0.3681, 0], ["Zn", "4a", 0, 0, 0.25], ["Bi", "8j", 0.2276, 0.1245, 0]], "relaxed_in": "r²SCAN+rVV10", "starting_structure": "a guess, made by putting other elements into another crystal's structure, and relaxing or resizing it with learned potentials"}, "ground_state": {"method": "r²SCAN+rVV10", "program": "dft", "energy_above_hull_meV_per_atom": 21, "magnetic_order": "none"}, "notes_on_the_results": {"notes": ["In this method it is a semimetal, whose few free carriers depend on how the Fermi level is smeared. Their plasma energy comes out about 1.0 eV (0.9 along a, 1.0 along b and 0.9 along c), which is too rough to count as a value, and the plasmon gets none either.", "Up to 8 eV, the mean ε₂ of the transitions between bands has a local peak of 18 at 2.9 eV. It is already over 1 at 0.3 eV, the lowest energy that is looked at, so no onset is given.", "At 633 nm, depending on the polarisation, it reflects 42% along a, 45% along b and 47% along c, a contrast of 4 points by the unrounded values.", "The absorption of a small sphere of it in water has no strong, clear peak between 0.5 and 5 eV, but rises to 68 μm² per μm³ by 5 eV. The sphere's plasmon needs ε₁ near −3.5 and a small ε₂.", "From 3.48 eV to 3.72 eV, ε₁ is negative for one polarisation and positive for another. But to count as hyperbolic it has to be larger in size than ε₂ in both, and no such range is 0.05 eV wide. Within that stretch it comes nearest at 3.59 eV, where ε is 0.09 + 15i along a, 0.48 + 14i along b and −0.59 + 16i along c.", "The remaining notes are on the crystal's structure and ground state.", "Another structure of this formula, one from OQMD in space group Cmc2_1, lies 13 meV per atom below the crystal.", "Spin–orbit coupling takes the ground state's density of states at the Fermi level from 0.07 to 0.10 per eV per atom."]}, "run_times": {"this_property": ["r²SCAN+rVV10 single point with independent-particle optics (10 atoms, 200 k-points, 100-point k-mesh for the optics, 163 bands, k·p interpolation between the k-points): 1.9 min on 4 vCPUs (Intel Xeon)."]}}